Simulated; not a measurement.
{"material": "amorphous SiO₂/largely crystalline HfO₂ with an oxide layer of 75% Cs and 25% Mg", "family": "dipole layers between amorphous silica and largely crystalline hafnia", "design": {"dopant": "Cs", "codopant": "Mg", "share": 25}, "added_cations_1e14_per_cm2": {"Cs": 5.44, "Mg": 1.81}, "method": "Learned potentials made this structure. NEP89 quenched the two films, and PET-MAD relaxed them, and then, with every mass set to 25 u, melted the middle of the stack at 5000 K, held it at 3200 K for 4.5 ps, cooled it to 1400 K in 9 ps and then to 100 K, and relaxed it. r²SCAN at 500 eV (PAW, Γ point, dipole correction) then relaxed it for up to 12 steps, towards 0.12 eV/Å. Atoms tagged 0 stayed where the potentials put them, and those tagged 2 moved as one body. The undoped stacks' and crystalline oxides' values were calculated beforehand in the DFT code, with the same PAW files. A threshold shift is the vacuum step of a blank, which is the same stack with a layer of HfO₂, less this stack's.", "check_against_measurements": "This method missed its check: for six elements, differences between mean shifts were 0.32 V off, where 0.25 was allowed and predicting no change gives 0.44. That supports a large change's direction, and not its size. The other quantities are unchecked. No measured shift was compared for Cs.", "limits": "There is no silicon channel, gate metal or fixed charge, and the layer was put at the interface by hand. The potentials have no explicit long-range electrostatics. PET-MAD's energies favour large dipoles more than r²SCAN's do, so it probably exaggerates differences between layers. The slab's free faces can set its gap. The melt's height is fixed by an assumed volume for each oxide, which the added thickness mostly repeats.", "note": "This is one small glass. Its step scatters from glass to glass by 0.6 to 1.2 V, depending on the layer, so only the mean of many is a prediction. A state's shares are as the DFT code divides it among the atoms, and another division would give other shares.", "zero_of_the_shifts": "The blank only adds HfO₂ to HfO₂, which should shift nothing, yet its vacuum step lies 0.26 ± 0.05 V from that of the stack with no layer, for an unknown cause. So the zero of these shifts is unsure by about that much, and those from the blank were mostly more negative than the measured ones.", "threshold_shift_of_all_cells_V": {"mean": -1.752, "standard_error": 0.116, "cells": 122, "mean_from_the_stack_with_no_layer": -1.481}, "r2SCAN": {"vacuum_step_hafnia_less_silica_eV": 0.07, "slab_gap_eV": 3.742, "highest_filled_state_shares": {"O": 0.93, "Si": 0.0, "Hf": 0.04, "Cs": 0.01, "Mg": 0.02}, "lowest_empty_state_shares": {"O": 0.6, "Si": 0.37, "Hf": 0.0, "Cs": 0.02, "Mg": 0.01}, "threshold_shift_V": -1.337, "largest_force_left_eV_per_angstrom": 0.084, "dopants": {"Cs": {"effective_coordination_number": 5.7, "oxygen_bond_angstrom": 3.026, "share_of_its_oxygens_on_Si": 0.42, "share_of_its_oxygens_on_Hf": 0.61}, "Mg": {"effective_coordination_number": 3.97, "oxygen_bond_angstrom": 2.007, "share_of_its_oxygens_on_Si": 0.14, "share_of_its_oxygens_on_Hf": 0.86}}, "Si_O_Si_bridges": 46, "oxygens_on_one_Si": 4, "O_O_bonds": 0}, "structure_from_the_learned_potentials": {"cell_angstrom": [10.5, 10.5, 30.0], "elements": "O O Si O O O O O O Si Si O Si Si Si O O O Si O O O Si O O O Si Si O O Si O O O Si O Si O O Si O O O O O Si O Si O Si Si O O Si Si Si O O O O O Si O O O O Si Si O O O O Hf O O Hf Hf O O Hf O O O Hf O O O O O O O O O Hf O O O Hf Hf O O Hf O Hf O O Hf O Hf O Hf O O O Hf O Hf Hf O O O O O Hf Hf O Hf Hf Hf Hf O O O O O O Hf O O O O Hf O O Cs Cs O O Cs O Mg Mg Cs O Cs Cs O", "tags": "0111101110000010111110111110000101101110001000100110001101101110110101012112212111112221121122221122211112222121211112222211211211111122112222221111111111111", "positions_angstrom": [[4.499, 5.243, 8.173], [1.715, 2.187, 9.956], [5.352, 4.575, 12.282], [7.265, 8.264, 12.879], [3.482, 8.806, 12.344], [5.368, 9.921, 8.003], [6.644, 5.569, 12.745], [0.576, 10.197, 10.314], [0.056, 6.032, 10.196], [0.792, 3.009, 8.824], [7.914, 2.068, 6.55], [8.447, 5.785, 8.683], [2.76, 0.124, 5.809], [0.438, 2.083, 6.039], [9.177, 6.706, 9.743], [2.792, 8.955, 5.396], [1.262, 6.299, 12.534], [9.648, 8.217, 9.396], [0.025, 7.179, 13.168], [7.997, 6.831, 10.843], [10.246, 8.362, 12.063], [0.823, 3.657, 5.654], [4.193, 8.633, 10.895], [6.211, 1.354, 9.999], [8.408, 9.814, 10.963], [8.177, 2.724, 11.491], [1.262, 0.995, 11.024], [3.788, 9.513, 8.197], [1.086, 4.467, 8.105], [6.609, 2.054, 5.544], [2.963, 7.455, 6.227], [4.156, 7.144, 10.25], [4.731, 3.863, 5.919], [5.812, 2.963, 12.278], [4.041, 5.585, 9.774], [4.02, 1.155, 5.391], [1.124, 5.378, 11.198], [1.388, 9.462, 14.005], [5.757, 9.084, 10.987], [8.201, 5.135, 7.226], [9.337, 1.757, 5.796], [6.716, 5.608, 6.657], [10.47, 1.615, 11.836], [8.079, 3.522, 7.254], [2.84, 0.066, 7.428], [6.01, 0.874, 8.419], [5.118, 4.785, 10.668], [5.057, 2.26, 6.077], [9.622, 5.495, 6.456], [9.759, 2.919, 11.179], [6.727, 1.905, 11.457], [3.342, 8.028, 7.704], [1.396, 0.926, 5.349], [5.08, 5.308, 6.644], [2.736, 9.984, 13.322], [7.718, 6.721, 12.409], [7.493, 1.018, 7.74], [2.392, 0.633, 12.12], [4.195, 4.891, 13.277], [1.676, 6.366, 6.243], [2.517, 5.142, 10.359], [7.059, 9.535, 11.82], [0.261, 4.082, 11.786], [4.261, 6.503, 5.846], [3.493, 9.602, 9.791], [9.098, 6.304, 13.146], [0.707, 5.04, 6.593], [9.882, 9.176, 10.697], [0.707, 1.94, 7.621], [9.854, 3.104, 9.576], [5.08, 1.998, 7.69], [6.807, 0.551, 12.419], [9.087, 4.685, 23.112], [5.782, 9.992, 20.867], [5.432, 9.826, 17.008], [3.836, 2.098, 24.217], [7.336, 2.099, 24.22], [0.67, 2.446, 19.357], [5.585, 6.047, 24.592], [0.407, 9.119, 15.854], [10.418, 0.028, 18.702], [5.66, 5.282, 20.904], [3.71, 10.216, 18.819], [9.043, 8.846, 18.989], [0.332, 8.821, 22.836], [9.088, 3.243, 24.641], [3.835, 8.821, 22.833], [9.099, 7.449, 20.61], [0.21, 5.31, 18.903], [3.84, 6.099, 22.634], [7.631, 4.824, 18.887], [0.179, 7.366, 14.752], [7.33, 8.82, 22.834], [9.08, 9.933, 23.119], [7.334, 6.101, 22.634], [9.081, 0.799, 24.592], [2.101, 4.916, 20.991], [0.424, 6.445, 20.52], [5.583, 9.937, 23.122], [7.34, 3.57, 22.826], [2.085, 3.24, 24.635], [2.269, 8.903, 19.297], [2.309, 1.645, 16.866], [5.891, 3.812, 18.74], [0.433, 8.004, 19.115], [0.336, 6.101, 22.632], [5.588, 4.687, 23.111], [5.584, 0.802, 24.598], [0.332, 7.344, 24.222], [9.026, 10.112, 20.94], [3.834, 7.345, 24.222], [4.15, 4.784, 18.794], [9.08, 8.489, 24.646], [6.217, 2.7, 17.179], [9.552, 3.75, 19.201], [10.227, 0.488, 15.855], [7.532, 6.189, 20.483], [0.334, 2.098, 24.216], [2.083, 6.045, 24.588], [3.838, 3.569, 22.824], [2.084, 0.798, 24.589], [0.332, 0.85, 22.633], [9.68, 3.107, 17.271], [7.275, 0.907, 20.562], [7.33, 7.345, 24.223], [8.895, 2.173, 20.418], [0.096, 0.898, 20.535], [2.083, 9.932, 23.117], [0.47, 1.539, 17.387], [3.732, 5.979, 20.428], [9.324, 8.521, 17.039], [9.142, 4.921, 20.996], [7.421, 10.424, 18.759], [1.743, 10.167, 20.843], [3.842, 0.85, 22.635], [2.084, 8.488, 24.645], [5.467, 9.168, 18.961], [6.097, 2.396, 20.044], [7.331, 0.851, 22.636], [0.336, 3.57, 22.822], [5.581, 8.492, 24.651], [2.088, 4.684, 23.111], [9.084, 6.047, 24.59], [5.586, 3.245, 24.637], [8.424, 5.985, 16.228], [2.075, 5.489, 16.84], [7.066, 7.725, 19.148], [3.706, 10.477, 14.492], [2.509, 2.84, 14.099], [2.231, 7.411, 20.723], [3.467, 10.495, 16.641], [6.549, 0.841, 17.276], [3.314, 2.147, 20.204], [4.107, 7.651, 19.166], [4.791, 7.578, 14.788], [8.265, 2.355, 14.656], [1.995, 9.05, 17.046]]}, "structure_after_r2SCAN": {"cell_angstrom": [10.5, 10.5, 30.0], "elements": "O O Si O O O O O O Si Si O Si Si Si O O O Si O O O Si O O O Si Si O O Si O O O Si O Si O O Si O O O O O Si O Si O Si Si O O Si Si Si O O O O O Si O O O O Si Si O O O O Hf O O Hf Hf O O Hf O O O Hf O O O O O O O O O Hf O O O Hf Hf O O Hf O Hf O O Hf O Hf O Hf O O O Hf O Hf Hf O O O O O Hf Hf O Hf Hf Hf Hf O O O O O O Hf O O O O Hf O O Cs Cs O O Cs O Mg Mg Cs O Cs Cs O", "tags": "0111101110000010111110111110000101101110001000100110001101101110110101012112212111112221121122221122211112222121211112222211211211111122112222221111111111111", "positions_angstrom": [[4.499, 5.243, 8.173], [1.767, 2.244, 9.91], [5.476, 4.627, 12.257], [7.363, 8.299, 12.826], [3.65, 8.825, 12.294], [5.368, 9.921, 8.003], [6.813, 5.568, 12.648], [0.617, 10.258, 10.178], [0.115, 6.072, 10.112], [0.792, 3.009, 8.824], [7.914, 2.068, 6.55], [8.447, 5.785, 8.683], [2.76, 0.124, 5.809], [0.438, 2.083, 6.039], [9.232, 6.749, 9.671], [2.792, 8.955, 5.396], [1.346, 6.328, 12.452], [9.701, 8.25, 9.275], [0.144, 7.267, 13.068], [8.079, 6.928, 10.781], [10.356, 8.399, 11.916], [0.823, 3.657, 5.654], [4.314, 8.622, 10.842], [6.201, 1.371, 9.986], [8.484, 9.856, 10.888], [8.216, 2.694, 11.441], [1.324, 1.015, 10.934], [3.788, 9.513, 8.197], [1.086, 4.467, 8.105], [6.609, 2.054, 5.544], [2.963, 7.455, 6.227], [4.233, 7.136, 10.214], [4.731, 3.863, 5.919], [5.875, 2.997, 12.263], [4.09, 5.577, 9.774], [4.02, 1.155, 5.391], [1.156, 5.405, 11.135], [1.517, 9.548, 13.75], [5.88, 9.072, 10.872], [8.201, 5.135, 7.226], [9.337, 1.757, 5.796], [6.716, 5.608, 6.657], [10.555, 1.63, 11.783], [8.079, 3.522, 7.254], [2.84, 0.066, 7.428], [6.01, 0.874, 8.419], [5.189, 4.786, 10.642], [5.057, 2.26, 6.077], [9.622, 5.495, 6.456], [9.792, 2.911, 11.144], [6.752, 1.908, 11.442], [3.342, 8.028, 7.704], [1.396, 0.926, 5.349], [5.08, 5.308, 6.644], [2.891, 10.064, 13.147], [7.833, 6.769, 12.346], [7.493, 1.018, 7.74], [2.538, 0.658, 11.913], [4.357, 5.017, 13.264], [1.676, 6.366, 6.243], [2.565, 5.135, 10.334], [7.144, 9.553, 11.754], [0.263, 4.12, 11.711], [4.261, 6.503, 5.846], [3.536, 9.584, 9.785], [9.228, 6.374, 13.055], [0.707, 5.04, 6.593], [9.946, 9.215, 10.576], [0.707, 1.94, 7.621], [9.849, 3.085, 9.541], [5.08, 1.998, 7.69], [6.847, 0.546, 12.373], [9.359, 5.012, 22.707], [6.061, 10.329, 20.481], [5.705, 10.16, 16.657], [4.108, 2.425, 23.812], [7.608, 2.426, 23.814], [0.942, 2.778, 18.976], [5.856, 6.374, 24.187], [0.612, 9.367, 15.626], [10.695, 0.344, 18.317], [5.924, 5.562, 20.487], [3.974, 10.543, 18.456], [9.274, 9.17, 18.682], [0.604, 9.148, 22.431], [9.36, 3.57, 24.236], [4.107, 9.148, 22.428], [9.346, 7.756, 20.248], [0.468, 5.64, 18.498], [4.111, 6.426, 22.229], [7.9, 5.124, 18.498], [0.322, 7.527, 14.627], [7.602, 9.146, 22.429], [9.352, 10.26, 22.714], [7.605, 6.428, 22.229], [9.353, 1.126, 24.187], [2.374, 5.23, 20.571], [0.684, 6.767, 20.125], [5.855, 10.264, 22.717], [7.612, 3.898, 22.421], [2.356, 3.567, 24.23], [2.536, 9.216, 18.932], [2.587, 1.969, 16.539], [6.142, 4.16, 18.311], [0.675, 8.346, 18.768], [0.608, 6.428, 22.227], [5.86, 5.014, 22.706], [5.856, 1.129, 24.193], [0.604, 7.671, 23.817], [9.293, 10.441, 20.543], [4.106, 7.672, 23.817], [4.414, 5.148, 18.352], [9.351, 8.816, 24.241], [6.432, 3.088, 16.715], [9.824, 4.077, 18.813], [10.534, 0.771, 15.503], [7.79, 6.492, 20.1], [0.606, 2.424, 23.811], [2.355, 6.372, 24.183], [4.11, 3.896, 22.419], [2.356, 1.125, 24.184], [0.603, 1.177, 22.228], [9.963, 3.429, 16.878], [7.551, 1.252, 20.169], [7.602, 7.672, 23.818], [9.162, 2.503, 20.023], [0.369, 1.225, 20.143], [2.355, 10.259, 22.712], [0.741, 1.851, 17.024], [3.996, 6.301, 20.028], [9.483, 8.852, 16.727], [9.416, 5.24, 20.59], [7.698, 10.762, 18.38], [2.012, 10.499, 20.452], [4.113, 1.177, 22.23], [2.355, 8.815, 24.24], [5.736, 9.501, 18.608], [6.35, 2.668, 19.521], [7.603, 1.178, 22.23], [0.608, 3.897, 22.417], [5.853, 8.819, 24.246], [2.359, 5.011, 22.706], [9.356, 6.374, 24.185], [5.858, 3.572, 24.232], [8.433, 6.417, 15.982], [2.258, 5.487, 16.394], [7.318, 8.038, 18.779], [3.847, 10.644, 14.273], [2.694, 2.906, 13.808], [2.496, 7.718, 20.334], [3.719, 10.791, 16.352], [6.762, 1.218, 16.951], [3.581, 2.487, 19.825], [4.391, 7.985, 18.8], [4.898, 7.761, 14.846], [8.492, 2.748, 14.488], [2.251, 9.327, 16.731]]}, "run_times": ["melt and quench of 2 cells with the learned potential PET-MAD, 64 runs (157 atoms): 2,923 to 5,324 s each on 4 vCPUs (AMD EPYC, Intel Xeon).", "r²SCAN relaxation, 126 runs (157 atoms): 111 to 1,093 s each on 16 vCPUs (AMD EPYC, Intel Xeon).", "HSE06 single point, 4 runs (157 atoms): 379 to 848 s each on 16 vCPUs (AMD EPYC, Intel Xeon)."]}